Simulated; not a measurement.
{"formula": "Y5AlSi2", "space_group": "I4/mcm", "property": "electric field gradients and quadrupole couplings", "method": {"name": "r²SCAN", "program": "dft", "known_error": "In our tests on 74 crystals, none a known magnet or with a U, 83 quadrupole couplings lay typically 10% from the measured ones, but small ones can be far off, and in four salts with nearly degenerate d orbitals Fe's Mössbauer splittings were mostly 1.6 to 3 times too large."}, "notes": ["The gradients are for atoms at rest. Vzz is the tensor's principal value of largest size. A coupling is the size of eQVzz/h, for the isotope's tabulated quadrupole moment Q (Stone, IAEA, INDC(NDS)-0833, 2021). A site's number counts its element's sites in the structure's order.", "The gradients are those of the magnetic state, whose order, uneven filling of the orbitals or slight distortion can give a site a gradient or an asymmetry that the structure's symmetry forbids. Where it makes a site's atoms differ, the largest is given. An NQR line leaves out the hyperfine field of that order, which would split it."], "caution": "Some of these results are doubtful; see the notes after them.", "structure": {"cell": {"a": 7.672, "c": 13.869}, "sites": [["Y", "4c", 0, 0, 0], ["Y", "16l", 0.1685, 0.6685, 0.1407], ["Al", "4a", 0, 0, 0.25], ["Si", "8h", 0.3714, 0.8714, 0]], "relaxed_in": "r²SCAN", "starting_structure": "a calculated one from the Alexandria database"}, "values": {"sites": {"Y1": {"Vzz_1e21_V_per_m2": 9.26, "asymmetry": 0.0}, "Y2": {"Vzz_1e21_V_per_m2": 0.79, "asymmetry": 0.71}, "Al": {"Vzz_1e21_V_per_m2": 0.14, "asymmetry": 0.0, "Vzz_axis": "along c (towards a neighbouring Y)", "isotope": "27Al", "quadrupole_coupling_size_MHz": 0.486, "highest_NQR_line_MHz": 0.146}, "Si": {"Vzz_1e21_V_per_m2": 2.87, "asymmetry": 0.32}}}, "ground_state": {"method": "r²SCAN", "program": "dft", "energy_above_hull_meV_per_atom": 18, "magnetic_order": "antiferromagnetic"}, "notes_on_the_results": {"notes": ["By Löwdin's projections, Al's p orbital along the axis of Vzz holds 0.95 electrons, and the two across it 0.97 each on average. These counts move charge from anions to cations, so they compare only between sites with like neighbours, and to about 0.03 electron. In our tests an imbalance of under 0.2 electron followed the gradient poorly.", "At Y1, Y2 and Si, a coarser mesh of k-points may change the gradient by up to a quarter, or by 0.04 × 10²¹ V/m² where it is small.", "The remaining notes are on the crystal's structure and ground state.", "Each spin is spread over several atoms or lies between them. The spin density's absolute value adds up to 0.77 μB per formula unit, and the moments within atomic spheres, without their signs, to 0.17. The state that counts as parallel spins has a net moment of 0.67 μB per formula unit. DFT often gives a metal weak moments that the real one lacks, so this one's may not be real.", "Another opposed order of its spins, which wasn't relaxed, may lie as low, and would have somewhat different moments and bands."]}, "run_times": {"this_property": ["r²SCAN single point with electric field gradients, 2 runs (16 atoms, spin-polarised): 5.0 min (245 k-points) and 8.4 min (432 k-points) on 4 vCPUs (Intel Xeon).", "r²SCAN single point (16 atoms, 245 k-points, spin-polarised): 5.6 min on 4 vCPUs (Intel Xeon).", "Together these used 76 vCPU-minutes."]}}